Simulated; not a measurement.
{"subject": "A step of wet etching: the Al–N bond of [Al(OH)₃–NH₂]⁻, attacked in water by HF₂⁻, with 3 further water molecules", "context": "The cluster is a free molecule that stands for one site of AlN in an alkali, with no lattice to hold it. A metal starts with at most four neighbours here, fewer than it has in many solids, and so may react far more easily than its film. Its levels include its uptake of water, which is taken to be fast, so they aren't like for like with a nonmetal's. It can take up only the case's own few waters, which it shares with any second metal, so it may still have too few. The etchant is met in buffered and dilute HF. Clusters and etchants are crossed systematically, so this needn't be a workable etch, and one step's rate isn't a film's etch rate.", "cluster_smiles": "[OH][Al-:1]([OH])([OH])[NH2:2]", "etchant_smiles": "[F-:3].F", "numbered_atoms": "1 is the centre, 2 leaves it, and 3 or an atom like it attacks. Protons on N, O, S and halogens are free to move, so the names are of the starting forms.", "total_charge": -2, "method": {"search": "A learned potential (OrbMol-v2), with a correction for the solvent that we fitted to DFT, searched at random for the complexes, intermediates and saddles, with protons passing directly or by way of the other molecules. It kept only paths on which the named etchant breaks the named bond, though a water may bind the centre too, and which leave the cluster's other bonds whole. So an attack by another of the molecules, on another bond or on a capping group may be faster. Most of that search ran on a quicker network that we taught to copy the potential, which then refined the lowest. A second search tried more of the waters on each metal, and other ways of sharing them and their protons, at the minima and saddles of the likelier paths, and a third did so again at those that then seemed to decide the barrier. DFT converged those that seemed clearly lower, and ωB97M-V chose among them. B3LYP-D4 binds each of a metal's ligands about 10 kJ/mol more weakly than ωB97M-V. That, and its liking for H₃O⁺, were then allowed for in choosing those forms, the paths and the side wells. All structures are closed shells, so no path by way of radicals, or of the solid's own electrons and holes, was searched.", "structures_and_vibrations": "B3LYP-D4 in PySCF, in a C-PCM continuum of water with SMD's radii (but at least 2 Å for metals), then converged the lowest candidates, followed each saddle downhill to both its ends by relaxations in short steps, and gave the vibrations, by differences of its forces. Its basis is def2-SVP on H to F, and def2-TZVP on heavier atoms without the main groups' f functions, with diffuse functions on N, chalcogens and halogens. Every structure, vibration and energy here is from DFT or beyond. ", "energies": "Final energies are single points by PySCF, in the def2-TZVPD basis with density fitting, in SMD's continuum of water at 25 °C, with SMD18's radii for Br and I and at least 2 Å for each metal. Elements past Kr have def2's scalar-relativistic core potentials, and there is no other relativity, no spin–orbit coupling and no counterpoise correction. The second continuum is C-PCM, with 1.2 times the van der Waals radii (1.32 Å for H, and at least 2.4 Å for metals) and no surface tensions. The values in a vacuum are on the same structures. There most ions with two or more negative charges don't bind their last electrons, which only the basis holds in. CCSD(T) is a composite estimate of its basis limit in a vacuum, with ωB97M-V's solvation energy added: Hartree–Fock in quadruple zeta, MP2's correlation extrapolated from triple and quadruple zeta (both by PySCF), and Psi4's DLPNO-CCSD(T) less its local MP2 in triple zeta, with its normal cut-offs, but for a tight one on pairs and looser ones on triples. The bases are jun-cc-pV(n+d)Z for H, B to F and Al to Cl, cc-pwCVnZ for the d block, and aug-cc-pwCVnZ less its highest diffuse shell for the heavier p block, with core potentials from Cu on. The d block's outer cores and the heavier p block's d shells are correlated, and other cores are frozen. On 14 small reactions of ours, the local approximation was 0.014 eV (0.6% of their mean size) from canonical CCSD(T) on average, and at most 0.04 eV (3%), and bound every complex a little too weakly.", "charges_and_bond_orders": "Charges, Wiberg's bond orders (both in intrinsic atomic orbitals) and frontier levels are ωB97M-V's in SMD. Atoms are numbered by their lines in that point's own structure, and angles are in degrees.", "free_energies": "A free energy adds to each method's energy the zero-point and thermal terms of a rigid rotor and harmonic oscillator, with Grimme's free-rotor entropy for soft modes, at 1 mol/L. Each state is the lowest arrangement that was found for it, with no symmetry number or entropy of conformers, so values are for one bond. Changes of conformer and of hydrogen bonds, the moves of protons away from an intermediate's centre or within the reactants' and products' complexes, and a metal's uptake of water are all taken to be fast.", "barriers_and_rates": "The barrier is the largest rise in free energy along the path, from the separate reactants, their complex, or any intermediate that is reached before that rise's top. B3LYP-D4, with estimated thermal terms, judges which minima off the path are so reached. But where such a minimum seemed deep enough to raise the barrier, and its way in lay within about 30 kJ/mol of that top, ωB97M-V at 25 °C settles it for all methods. Every method's barrier is along the path that is lowest by ωB97M-V, which needn't be its own lowest. Rates are Eyring's, with no tunnelling or recrossing. The continuum is that of pure water at 25 °C at every temperature, which is a rough stand-in for a hot or concentrated bath, and its own entropy is counted in the energy. Bringing molecules together costs a gas's entropy here, so a barrier from the separate reactants probably grows too fast with temperature, by roughly 15 kJ/mol in 100 K, and these rates give no reliable activation energy."}, "known_errors": "These calculations missed their check against measurements, in every method. On 31 measured rates of molecules in water, ωB97M-V's barriers are 13 kJ/mol (17%) off on average, which is over a hundredfold in rate. It orders 49 of 53 clearly different pairs of molecules' rates rightly, but its differences are about as far off as the measured ones are large. Against 19 etch rates of Si, Ge and their compounds, each taken as one site's barrier, it's 27 kJ/mol (30%) off, and orders only 16 of 21 clear pairs rightly, so it doesn't predict selectivities. Its 22 activation energies are 30 kJ/mol (51%) too low on average. No molecule tested an oxidation, fluoride's attack on Si, or any bond of Si or Ge but Si–O, and nothing tested HfO₂, ZrO₂, a low-k film or any III–V compound but AlN. For metals, ωB97M-V's barriers are 15 kJ/mol (29%) too low on average for eight exchanges on dissolved Al and Ga. Against nine etch rates of metals' oxides they are 44 (54%) too low, and order only 8 of 14 clear pairs rightly. In our own tests, three new searches in place of the one, with an earlier and less thorough way of following them up, moved 102 barriers by 4 kJ/mol (6%) on average, 13 of them by over 10, and by at most 26. Converging and vibrating the structures again in a triple-zeta basis on every atom moved 21 smaller cases' barriers by 1.2 kJ/mol (1.4%) on average, and by at most 4. The forces leave out the grid's response. Adding it, on a finer grid, moved 34 structures' free energies by 0.3 kJ/mol on average (0.4% of a typical barrier), and by at most 3.", "separate_reactants": {"about": "The zero of every level is the cluster alone at 1 mol/L, and the etchant together with its waters at 1 mol/L, each in the continuum. Its metal has taken up no more water there, so the other levels include any that it then binds. The etchant's waters are arranged as in a further search, for forms with fewer hydrogen bonds, whose softer vibrations lower the free energy. ", "cluster": {"centre": "Al2", "centre's_charge": 1.45, "centre's_neighbours": [{"atoms": "Al2–N1", "group": "NH₂, which leaves", "length_ang": 1.832, "bond_order": 0.68, "charge": -1.14, "hydrogen_bonds_accepted": 0}, {"atoms": "Al2–O3", "group": "OH", "length_ang": 1.779, "bond_order": 0.58, "charge": -1.02, "hydrogen_bonds_accepted": 0, "angle_from_the_leaving_atom": 110}, {"atoms": "Al2–O4", "group": "OH", "length_ang": 1.782, "bond_order": 0.59, "charge": -1.02, "hydrogen_bonds_accepted": 0, "angle_from_the_leaving_atom": 108}, {"atoms": "Al2–O5", "group": "OH", "length_ang": 1.781, "bond_order": 0.58, "charge": -1.02, "hydrogen_bonds_accepted": 0, "angle_from_the_leaving_atom": 118}], "highest_filled_eV": -8.78, "lowest_empty_eV": 0.698}, "etchant_with_its_waters": {"molecules": "HF₂⁻ + 3 H₂O", "highest_filled_eV": -11.33, "imaginary_modes_counted_as_real_per_cm": ["52i"]}}, "mechanism": "binding first: the metal takes a new group, beside its waters or in place of one, and the bond breaks afterwards", "lowest_path_found": [{"point": "the reactants' complex", "molecules": "AlH₆NO₃ + 2 F⁻ + 3 H₂O", "free_energy_at_25_C_kJ_per_mol": {"ωB97M-V": -24.4, "PBE0-D3(BJ)": -31.7, "r²SCAN-D4": -41.3, "LC-ωPBE-D3(BJ)": -24.5, "CCSD(T)": -12.4, "ωB97M-V in C-PCM": -22.4}, "energy_without_thermal_terms_by_ωB97M-V_kJ_per_mol": -124.3, "centre": "Al2", "centre's_charge": 1.52, "centre's_neighbours": [{"atoms": "Al2–N5", "group": "NH₃, which leaves", "length_ang": 1.959, "bond_order": 0.39, "charge": -0.84, "hydrogen_bonds_accepted": 0}, {"atoms": "Al2–O1", "group": "OH", "length_ang": 1.756, "bond_order": 0.61, "charge": -0.99, "hydrogen_bonds_accepted": 1, "angle_from_the_leaving_atom": 105}, {"atoms": "Al2–O3", "group": "OH", "length_ang": 1.751, "bond_order": 0.64, "charge": -0.99, "hydrogen_bonds_accepted": 0, "angle_from_the_leaving_atom": 107}, {"atoms": "Al2–O4", "group": "OH", "length_ang": 1.742, "bond_order": 0.66, "charge": -1.04, "hydrogen_bonds_accepted": 0, "angle_from_the_leaving_atom": 106}]}, {"point": "saddle 1", "what": "Between the two ends of its descents, Al2–F6 forms.", "unstable_mode_per_cm": "113i", "that_mode_mostly_changes": ["Al2–F6"], "free_energy_at_25_C_kJ_per_mol": {"ωB97M-V": -11.8, "PBE0-D3(BJ)": -12.8, "r²SCAN-D4": -27.9, "LC-ωPBE-D3(BJ)": -9.2, "CCSD(T)": 2.3, "ωB97M-V in C-PCM": -7.4}, "energy_without_thermal_terms_by_ωB97M-V_kJ_per_mol": -113.0, "centre": "Al2", "centre's_charge": 1.48, "centre's_neighbours": [{"atoms": "Al2–N5", "group": "NH₃, which leaves", "length_ang": 1.975, "bond_order": 0.38, "charge": -0.81, "hydrogen_bonds_accepted": 0}, {"atoms": "Al2–O1", "group": "OH", "length_ang": 1.759, "bond_order": 0.61, "charge": -0.98, "hydrogen_bonds_accepted": 1, "angle_from_the_leaving_atom": 99}, {"atoms": "Al2–O3", "group": "OH", "length_ang": 1.752, "bond_order": 0.64, "charge": -1.01, "hydrogen_bonds_accepted": 0, "angle_from_the_leaving_atom": 99}, {"atoms": "Al2–O4", "group": "OH", "length_ang": 1.76, "bond_order": 0.62, "charge": -1.02, "hydrogen_bonds_accepted": 0, "angle_from_the_leaving_atom": 99}, {"atoms": "Al2–F6", "group": "F", "length_ang": 2.747, "bond_order": 0.12, "charge": -0.71, "hydrogen_bonds_accepted": 3, "angle_from_the_leaving_atom": 169}]}, {"point": "intermediate 1", "what": "an intermediate with the bond whole, and a new group other than water on the metal", "molecules": "AlH₆NO₃F⁻ + F⁻ + 3 H₂O", "free_energy_at_25_C_kJ_per_mol": {"ωB97M-V": -65.2, "PBE0-D3(BJ)": -62.6, "r²SCAN-D4": -77.7, "LC-ωPBE-D3(BJ)": -61.9, "CCSD(T)": -57.9, "ωB97M-V in C-PCM": -61.0}, "energy_without_thermal_terms_by_ωB97M-V_kJ_per_mol": -161.1, "centre": "Al2", "centre's_charge": 1.46, "centre's_neighbours": [{"atoms": "Al2–N5", "group": "NH₃, which leaves", "length_ang": 2.074, "bond_order": 0.31, "charge": -0.8, "hydrogen_bonds_accepted": 0}, {"atoms": "Al2–O1", "group": "OH", "length_ang": 1.81, "bond_order": 0.54, "charge": -0.96, "hydrogen_bonds_accepted": 1, "angle_from_the_leaving_atom": 86}, {"atoms": "Al2–O3", "group": "OH", "length_ang": 1.795, "bond_order": 0.59, "charge": -1.01, "hydrogen_bonds_accepted": 0, "angle_from_the_leaving_atom": 89}, {"atoms": "Al2–O4", "group": "OH", "length_ang": 1.81, "bond_order": 0.54, "charge": -0.96, "hydrogen_bonds_accepted": 1, "angle_from_the_leaving_atom": 86}, {"atoms": "Al2–F6", "group": "F", "length_ang": 1.833, "bond_order": 0.42, "charge": -0.68, "hydrogen_bonds_accepted": 1, "angle_from_the_leaving_atom": 176}]}, {"point": "saddle 2", "what": "Between the two ends of its descents, Al2–N5 breaks.", "unstable_mode_per_cm": "110i", "that_mode_mostly_changes": ["Al2–N5"], "free_energy_at_25_C_kJ_per_mol": {"ωB97M-V": -55.9, "PBE0-D3(BJ)": -53.6, "r²SCAN-D4": -64.4, "LC-ωPBE-D3(BJ)": -49.7, "CCSD(T)": -52.1, "ωB97M-V in C-PCM": -58.4}, "energy_without_thermal_terms_by_ωB97M-V_kJ_per_mol": -135.4, "centre": "Al2", "centre's_charge": 1.5, "centre's_neighbours": [{"atoms": "Al2–N5", "group": "NH₃, which leaves", "length_ang": 3.004, "bond_order": 0.1, "charge": -0.84, "hydrogen_bonds_accepted": 0}, {"atoms": "Al2–O1", "group": "OH", "length_ang": 1.771, "bond_order": 0.57, "charge": -0.96, "hydrogen_bonds_accepted": 1, "angle_from_the_leaving_atom": 77}, {"atoms": "Al2–O3", "group": "OH", "length_ang": 1.761, "bond_order": 0.62, "charge": -1.0, "hydrogen_bonds_accepted": 0, "angle_from_the_leaving_atom": 80}, {"atoms": "Al2–O4", "group": "OH", "length_ang": 1.765, "bond_order": 0.57, "charge": -0.96, "hydrogen_bonds_accepted": 1, "angle_from_the_leaving_atom": 75}, {"atoms": "Al2–F6", "group": "F", "length_ang": 1.745, "bond_order": 0.48, "charge": -0.66, "hydrogen_bonds_accepted": 1, "angle_from_the_leaving_atom": 176}]}, {"point": "the products' complex", "molecules": "AlH₃O₃F⁻ + NH₃ + F⁻ + 3 H₂O", "free_energy_at_25_C_kJ_per_mol": {"ωB97M-V": -67.1, "PBE0-D3(BJ)": -70.4, "r²SCAN-D4": -79.3, "LC-ωPBE-D3(BJ)": -63.6, "CCSD(T)": -63.6, "ωB97M-V in C-PCM": -73.8}, "energy_without_thermal_terms_by_ωB97M-V_kJ_per_mol": -147.7, "centre": "Al2", "centre's_charge": 1.54, "centre's_neighbours": [{"atoms": "Al2–N5", "group": "NH₃, which leaves", "length_ang": 3.915, "bond_order": 0, "charge": -0.84, "hydrogen_bonds_accepted": 1}, {"atoms": "Al2–O1", "group": "OH", "length_ang": 1.766, "bond_order": 0.58, "charge": -0.96, "hydrogen_bonds_accepted": 1}, {"atoms": "Al2–O3", "group": "OH", "length_ang": 1.765, "bond_order": 0.58, "charge": -0.96, "hydrogen_bonds_accepted": 1}, {"atoms": "Al2–O4", "group": "OH", "length_ang": 1.749, "bond_order": 0.61, "charge": -0.99, "hydrogen_bonds_accepted": 1}, {"atoms": "Al2–F6", "group": "F", "length_ang": 1.728, "bond_order": 0.53, "charge": -0.68, "hydrogen_bonds_accepted": 0}]}], "barrier": {"at_25_C_kJ_per_mol": {"ωB97M-V": 12.6, "PBE0-D3(BJ)": 18.9, "r²SCAN-D4": 13.5, "LC-ωPBE-D3(BJ)": 15.3, "CCSD(T)": 14.7, "ωB97M-V in C-PCM": 15.0}, "range_over_the_methods_kJ_per_mol": 6.3, "that_range_as_percent_of_ωB97M-V's_barrier": 50, "by_ωB97M-V_it_runs": "from the reactants' complex to saddle 1", "its_parts_by_ωB97M-V_kJ_per_mol": {"energy_in_a_vacuum": 85.8, "the_continuum": -74.6, "zero_point_energy": 0.1, "thermal_enthalpy": -1.3, "minus_T_times_entropy": 2.6}, "the_same_rise_by_the_structures'_B3LYP-D4_kJ_per_mol": 20.6}, "rates": [{"celsius": 25, "barrier_by_ωB97M-V_kJ_per_mol": 12.6, "log10_of_the_rate_per_second_with_1_mol_per_L_of_etchant": {"ωB97M-V": 10.6, "PBE0-D3(BJ)": 9.5, "r²SCAN-D4": 10.4, "LC-ωPBE-D3(BJ)": 10.1, "CCSD(T)": 10.2, "ωB97M-V in C-PCM": 10.2}}, {"celsius": 80, "barrier_by_ωB97M-V_kJ_per_mol": 13.1, "log10_of_the_rate_per_second_with_1_mol_per_L_of_etchant": {"ωB97M-V": 10.9, "PBE0-D3(BJ)": 10.0, "r²SCAN-D4": 10.8, "LC-ωPBE-D3(BJ)": 10.5, "CCSD(T)": 10.5, "ωB97M-V in C-PCM": 10.6}}], "net_reaction": {"about": "That bond's reaction with the neutral reagent, between separate molecules in the continuum with no explicit water, each at 1 mol/L but for water, which is pure. Against eight measured equilibria, ωB97M-V's net reactions are 28 kJ/mol (109%) too favourable for the four in which HF replaces a borate's OH, and 6 (47%) off on average for the rest. Against the NBS tables (Wagman et al., J. Phys. Chem. Ref. Data 11, Suppl. 2, 1982), ωB97M-V in SMD hydrates a lone HF 14 kJ/mol (43%) too weakly, and a water 4 kJ/mol (16%) too strongly, which by itself makes the side with HF too high.", "smiles": "F + [NH2][Al-]([OH])([OH])[OH] >> N + [OH][Al-]([OH])([OH])[F]", "free_energy_at_25_C_kJ_per_mol": {"ωB97M-V": -139.9, "PBE0-D3(BJ)": -138.0, "r²SCAN-D4": -143.6, "LC-ωPBE-D3(BJ)": -140.1, "CCSD(T)": -140.2, "ωB97M-V in C-PCM": -143.7}, "energy_without_thermal_terms_by_ωB97M-V_kJ_per_mol": -142.2}, "starts_in_the_search": 10355, "doubts": ["With a charge of -2, the continuum's errors are likely to be much larger than usual."], "series": ["[M(OH)₃–NH₂]⁻, in which what changes is the element M", "[Al(OH)₃–NH₂]⁻ with each etchant"], "structures_ang": {"the separate cluster": ["N -0.769 0.861 0.921", "Al 0.223 -0.254 -0.141", "O -0.283 -1.943 0.098", "O 0.084 0.302 -1.828", "O 1.969 -0.392 0.179", "H -0.775 1.870 0.774", "H -0.891 0.688 1.918", "H -1.234 -2.110 0.071", "H -0.803 0.553 -2.120", "H 2.479 0.426 0.128"], "the reactants' complex": ["O -1.380 -0.551 -1.041", "Al -1.207 1.168 -0.728", "O -1.979 2.167 -1.942", "O -1.708 1.708 0.851", "N 0.719 1.510 -0.822", "F -0.571 0.199 2.720", "F 1.719 -2.247 0.564", "O 1.032 -1.702 -1.912", "O -0.813 -2.015 1.313", "O 1.792 0.194 1.548", "H -1.280 -1.116 -0.242", "H -1.935 1.879 -2.863", "H -1.319 1.186 1.598", "H 1.155 1.119 -1.663", "H 0.947 2.509 -0.807", "H 1.826 -0.732 1.186", "H 0.166 -1.268 -1.739", "H 1.349 -1.930 -0.997", "H -0.766 -1.207 1.891", "H 0.131 -2.174 1.051", "H 0.927 0.227 2.038", "H 1.195 1.075 -0.004"], "saddle 1": ["O -1.122 -0.612 -0.731", "Al -0.824 1.088 -0.390", "O 0.849 1.605 -0.431", "O -1.930 1.909 0.705", "N -1.434 1.859 -2.103", "F -0.341 0.341 2.209", "F 2.077 -2.356 0.698", "O 1.251 -1.775 -1.725", "O -0.424 -2.188 1.581", "O 2.206 0.106 1.643", "H -1.014 -1.236 0.014", "H 1.449 1.153 0.194", "H -1.679 1.589 1.591", "H -2.432 1.697 -2.273", "H -1.293 2.873 -2.149", "H 2.225 -0.820 1.284", "H 0.408 -1.321 -1.503", "H 1.614 -2.018 -0.831", "H -0.423 -1.249 1.913", "H 0.508 -2.324 1.269", "H 1.264 0.217 1.944", "H -0.935 1.461 -2.906"], "intermediate 1": ["O -1.024 1.075 0.829", "Al -0.982 0.559 -0.905", "O -2.043 1.428 -2.063", "O 0.251 -0.579 -1.583", "N 0.443 2.042 -1.168", "F -2.158 -0.811 -0.585", "F 1.381 -1.861 2.018", "O 2.547 -1.149 -0.231", "O 1.108 0.715 2.485", "O -1.021 -2.580 1.212", "H -1.677 0.576 1.338", "H -2.889 0.988 -2.215", "H -0.092 -1.479 -1.662", "H 0.752 2.122 -2.141", "H 0.105 2.967 -0.892", "H -0.119 -2.262 1.484", "H 2.163 -1.447 0.634", "H 1.744 -0.897 -0.755", "H 1.246 -0.261 2.362", "H 0.354 0.909 1.871", "H 1.283 1.863 -0.612", "H -1.372 -1.919 0.579"], "saddle 2": ["O -1.325 -0.837 0.079", "Al -1.014 0.839 -0.399", "O -2.271 1.607 -1.365", "O 0.657 1.117 -0.894", "N -0.687 -0.657 -2.983", "F -1.108 1.755 1.085", "F 1.972 -0.701 2.663", "O 2.683 1.179 0.962", "O -0.219 0.518 3.406", "O 0.942 -2.243 0.794", "H -1.937 -0.958 0.818", "H -2.355 1.276 -2.268", "H 0.858 0.667 -1.727", "H -1.610 -1.095 -3.021", "H -0.528 -0.245 -3.906", "H 1.346 -1.680 1.505", "H 1.965 1.148 0.284", "H 2.438 0.472 1.614", "H 0.615 0.050 3.129", "H -0.537 0.958 2.593", "H -0.015 -1.423 -2.890", "H 0.134 -1.747 0.521"], "the products' complex": ["O -0.439 2.215 1.335", "Al -0.991 1.524 -0.193", "O -1.979 0.102 0.147", "O 0.351 1.058 -1.213", "N -0.062 -1.097 -2.949", "F -1.957 2.707 -1.002", "F 1.543 -1.487 1.911", "O 2.562 0.204 0.170", "O 0.279 0.375 3.269", "O -0.548 -2.240 0.509", "H 0.175 2.961 1.299", "H -2.704 0.191 0.780", "H 0.198 0.313 -1.856", "H -1.018 -1.447 -2.854", "H 0.089 -0.924 -3.945", "H 0.248 -1.967 1.037", "H 2.197 -0.442 0.829", "H 1.767 0.528 -0.323", "H 0.764 -0.335 2.772", "H 0.033 1.037 2.580", "H 0.555 -1.870 -2.690", "H -1.065 -1.408 0.389"]}, "run_times": ["search by a learned potential (OrbMol-v2) plus a model of solvation, 5 runs (12 to 22 atoms): 138 to 1,389 s each on 16 vCPUs (AMD EPYC, Intel Xeon).", "convergence of saddles, with the descents to their ends, by B3LYP-D4 in C-PCM water, in PySCF, 2 runs (22 atoms): 445 to 604 s each on 8 vCPUs (Intel Xeon).", "relaxation of the lowest candidates by B3LYP-D4 in C-PCM water, in PySCF, 4 runs (22 atoms): 163 to 398 s each on 8 vCPUs (AMD EPYC, Intel Xeon).", "vibrations by B3LYP-D4 in C-PCM water, in PySCF, 5 runs (22 atoms): 384 to 448 s each on 16 vCPUs (AMD EPYC).", "def2-TZVPD single points in PySCF, in four functionals in SMD water, and in ωB97M-V also in C-PCM and a vacuum, 12 runs (2 to 22 atoms): 11 to 693 s each on 4 vCPUs (AMD EPYC, Intel Xeon).", "search by a learned potential (OrbMol-v2) plus a model of solvation, 4 runs (2 to 10 atoms): 11 to 145 s each on 4 vCPUs (AMD EPYC, Intel Xeon).", "relaxation of the lowest candidates by B3LYP-D4 in C-PCM water, in PySCF, 8 runs (2 to 12 atoms): 12 to 140 s each on 4 vCPUs (AMD EPYC, Intel Xeon).", "vibrations by B3LYP-D4 in C-PCM water, in PySCF, 7 runs (2 to 12 atoms): 7 to 189 s each on 4 vCPUs (AMD EPYC, Intel Xeon)."]}